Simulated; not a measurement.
{"formula": "SrTeO3", "space_group": "P2_1/c", "property": "vacancy", "of": {"defect": "O vacancy", "site": ["O", "4e", 0.2221, 0.0297, 0.9368], "charge": 0}, "method": {"name": "r²SCAN supercell, relaxed in a fixed cell", "program": "dft", "known_error": "In 25 pure metals the vacancy's energy was 0.3 eV from the measured one on average and up to 1.1 eV off, and O's in twelve oxides 0.8 eV and up to 1.9; no alloy or metallic compound was checked, and of magnetic compounds only two oxides, whose O vacancies were 0.3 and 0.9 eV too high."}, "notes": ["It is in a supercell of 80 atoms that repeats every 11.3 Å.", "In the compound the chemical potential of O is at most its element's, and wherever it is lower, the vacancy costs less by as much.", "Only the neutral defect was calculated, though in a crystal with a gap a charged one may cost less.", "An element's sites are numbered in the order in which the structure lists them.", "The values leave out spin–orbit coupling.", "The remaining notes are on the crystal's structure and ground state.", "The gap in r²SCAN is typically 20 to 30% too narrow, by our tests."], "structure": {"cell": {"a": 6.796, "b": 7.238, "c": 8.716, "beta": 126.73}, "sites": [["Sr", "4e", 0.139, 0.1286, 0.3695], ["Te", "4e", 0.372, 0.6689, 0.6048], ["O", "4e", 0.0881, 0.6839, 0.9799], ["O", "4e", 0.2221, 0.0297, 0.9368], ["O", "4e", 0.394, 0.5899, 0.8189]], "relaxed_in": "r²SCAN", "starting_structure": "a calculated one from the Materials Project"}, "values": {"formation_energy_with_its_atom_put_in_its_element_eV": 3.15, "the_same_with_no_atom_moved_eV": 3.5, "element_as": "O₂ molecules", "change_of_net_moment_muB": 0.0}, "ground_state": {"method": "r²SCAN", "program": "dft", "energy_above_hull_meV_per_atom": 0, "magnetic_order": "none"}, "notes_on_the_results": {"notes": ["Of the sites that DFT relaxed, the cheapest is O2.", "Relaxing moves the nearest atom, Te, by 0.17 Å inwards.", "The crystal's gap in r²SCAN is 4.13 eV, and the vacancy leaves 2.0 electrons in it, about 1.5 eV above the valence band. Its empty levels lie down to about 0.2 eV under the conduction band.", "A learned potential (PET-OMat) gave DFT its first guesses, and found no other low minimum by pushing the atoms around this vacancy. Also relaxed: O3, 0.06 eV higher (its largest move is Te's 0.38 Å and its highest filled level lies about 1.6 eV above the valence band); O1, 0.27 eV higher (its largest move is Te's 0.24 Å and its highest filled level lies about 1.6 eV above the valence band)."]}, "run_times": {"this_property": ["The learned potential PET-OMat, relaxations of a supercell with a vacancy (79 atoms, 3 defect positions): 60 s on 16 vCPUs (Intel Xeon).", "r²SCAN relaxation in a fixed cell, 5 runs (9 k-points): from 49 s (79 atoms, 5 steps) to 1.7 min (79 atoms, 7 steps) on 16 vCPUs, summing to 5.3 min.", "r²SCAN single point, 13 runs (79 atoms): from 27 s (9 k-points) to 1.8 min (9 k-points, spin-polarised) on 16 vCPUs, summing to 11 min.", "r²SCAN single point, 2 runs (20 atoms): 13 s (36 k-points) and 17 s (48 k-points) on 4 vCPUs (AMD EPYC).", "Together these used 4.7 vCPU-hours.", "Its runs, timed or not, include those on the perfect crystal, but not any shared ones behind its element's energy."]}}